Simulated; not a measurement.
{"formula": "Rb2KGaF6", "space_group": "Fm-3m", "property": "Seebeck coefficient against doping and temperature", "of": {"carriers": "electrons"}, "method": {"name": "Boltzmann equation at a constant relaxation time, on HSE06's bands with spin–orbit coupling, as our own script fitted them to its levels and r²SCAN's", "program": "The DFT code and BoltzTraP2 26.3.1", "known_error": "In our only tests with gaps over 1 eV in r²SCAN, on three oxides and TiCoSb, whose gaps reach 2.2 eV, it fell short of all 14 measured coefficients, typically by a third."}, "notes": ["BoltzTraP2 interpolated the bands from 36 k-points that symmetry leaves distinct, and misses further points near the edges by about 1 meV.", "Each mass is that of one parabolic band with as many electrons and the same conductivity or Seebeck coefficient.", "While one sign of carrier conducts, the coefficient depends on how the relaxation time changes with energy, and not on its length. The second set of values has scattering in proportion to the density of states, which in doped crystals missed measurements by more, nearly always falling short, and sometimes had the wrong sign.", "The highest power factor is sought among the dopings of 10¹⁷ to 10²¹ per cm³ that give the coefficient the carriers' own sign, and leave the Fermi level within 0.5 eV of the gap.", "Doping only moves the Fermi level in the static crystal's bands, which is crude at 10²¹ per cm³. Phonon drag and polarons are left out, and whether the crystal can be so doped or so heated isn't calculated.", "The remaining notes are on the crystal's structure and ground state.", "The gap of a halide in r²SCAN is typically 25 to 35% too narrow, by our tests."], "caution": "Some of these results are doubtful; see the notes after them.", "values": {"net_doping_per_cm3": [1e+18, 1e+19, 1e+20, 1e+21], "seebeck_coefficient_microvolt_per_K": {"300 K": [-404, -213, -69, null], "600 K": [-494, -299, -124, null], "900 K": [-548, -351, -166, null]}, "seebeck_coefficient_with_scattering_by_density_of_states_microvolt_per_K": {"300 K": [-356, -171, -46, null], "600 K": [-447, -253, -90, null], "900 K": [-500, -304, -126, null]}, "conductivity_over_relaxation_time_1e18_per_ohm_m_s": {"300 K": [0.056, 0.55, 5.4, null], "600 K": [0.055, 0.55, 5.3, null], "900 K": [0.054, 0.54, 5.3, null]}, "fermi_level_above_the_conduction_band_bottom_eV": {"300 K": [-0.06, 0.01, 0.15, null], "600 K": [-0.17, -0.04, 0.14, null], "900 K": [-0.3, -0.12, 0.11, null]}, "conductivity_mass_in_electron_masses": {"300 K": [0.51, 0.51, 0.52, null], "600 K": [0.52, 0.52, 0.53, null], "900 K": [0.52, 0.53, 0.53, null]}, "seebeck_mass_in_electron_masses": {"300 K": [0.5, 0.5, 0.51, null], "600 K": [0.5, 0.5, 0.51, null], "900 K": [0.51, 0.51, 0.51, null]}, "highest_power_factor_over_relaxation_time_1e10_W_per_m_K2_s": {"300 K": 3.0, "600 K": 8.3, "900 K": 15}, "doping_at_that_power_factor_per_cm3": {"300 K": 3e+19, "600 K": 9e+19, "900 K": 2e+20}, "seebeck_coefficient_at_that_power_factor_microvolt_per_K": {"300 K": -128, "600 K": -132, "900 K": -134}, "gap_of_these_bands_eV": 8.44}, "structure": {"cell": {"a": 8.79}, "sites": [["Rb", "8c", 0.25, 0.25, 0.25], ["K", "4a", 0, 0, 0], ["Ga", "4b", 0.5, 0.5, 0.5], ["F", "24e", 0.2843, 0, 0]], "relaxed_in": "r²SCAN", "starting_structure": "a calculated one from the Materials Project"}, "ground_state": {"method": "r²SCAN", "program": "dft", "energy_above_hull_meV_per_atom": 0, "magnetic_order": "none"}, "notes_on_the_results": {"notes": ["The bands are r²SCAN's, corrected by a fit to HSE06's own levels at 36 k-points. Near the edges the fit misses a point that is left out of it by about 2 meV, on average.", "The bands have a gap of 8.44 eV, against a gap of 7.10 eV in r²SCAN with spin–orbit coupling.", "Within 0.3 eV of their bottom, the conduction bands have minima at Γ (one valley).", "A null Seebeck coefficient at one doping is where the Fermi level would lie over 0.5 eV beyond the gap, which wasn't calculated."]}, "run_times": {"this_property": ["r²SCAN+SOC single point with band energies, 2 runs (10 atoms, 4×4×4 k-mesh): 4 s (bands at 16 k-points) and 9 s (bands at 38 k-points) on 16 vCPUs.", "r²SCAN+SOC single point with band energies, 2 runs (10 atoms, 4×4×4 k-mesh): 12 s (bands at 4 k-points) and 15 s (bands at 10 k-points) on 4 vCPUs (Intel Xeon).", "Gaussian-process model of a hybrid's correction to the bands, 3 runs: 1 s each on 4 vCPUs (AMD EPYC), summing to 3 s.", "HSE06+SOC single point with band energies, 2 runs (10 atoms, 3×3×3 k-mesh, light settings): 35 s (bands at 8 k-points) and 85 s (bands at 24 k-points) on 16 vCPUs (Intel Xeon).", "BoltzTraP2, band interpolation and Boltzmann transport (10 atoms, 12 bands, 36 irreducible k-points): 6 s on 4 vCPUs (AMD EPYC).", "BoltzTraP2, band interpolation and search for valleys (10 atoms, 12 bands, 36 irreducible k-points): 3 s on 4 vCPUs (AMD EPYC).", "Together these used 38 vCPU-minutes."]}}